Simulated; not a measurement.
{"material": "amorphous As₂₇In₁₈Ge₁₀Se₄₅", "family": "selector and phase-change alloys", "design": {"base": "Se", "second": "As", "second_percent": 27, "third": "In", "third_percent": 18, "fourth": "Ge", "fourth_percent": 10}, "nominal_atomic_percent": {"As": 27.0, "Ge": 10.0, "In": 18.0, "Se": 45.0}, "method": "A learned potential (a NEP) cooled 6 melts of about 100 atoms (starting temperature 1200 K) at 0.7 K/ps, under 0.3 GPa, and another, PET-MAD, annealed them. r²SCAN+rVV10 then relaxed each glass's atoms and volume at 0 K. The melts were cooled under a load, which was chosen to bring six trial glasses near their measured densities. So fast a quench leaves more disorder than a real glass has, and the composition may really crystallise or unmix. VASP then calculated the cells in r²SCAN+rVV10 at one k-point, without spin. A cell counts as relaxed if no force is over 0.15 eV/Å. A learned potential proposes how the ions follow a strain or a field, and directions in which it slides are pinned. That can leave one cell's modulus a fifth too high. The moduli are Voigt's averages, an upper bound. Neighbours are counted within 0.4 Å of the sum of their covalent radii but not across four-membered rings, and their means are over the atoms. The mean bond length averages each kind of bond's median. The formation energy is from the elements' crystals and molecules, whose runs had their own cutoff and k-meshes, with no correction. The electrons' responses are plain r²SCAN's. The spectrum is of independent electrons on a finer mesh, with the empty bands raised by HSE06's shift. Tauc's line is fitted where α is 100,000 to 400,000 per cm. The index is at 1550 nm, from that spectrum alone. The index leaves out the defects' absorption, below the Tauc gap or under 0.25 eV in r²SCAN. A nearly gapless cell's index can be a fifth from the others'.", "check_against_measurements": {"summary": "Against measurements on chalcogenide films and glasses, this method's mean error, and its root-mean-square error in a change, were: density 3% low and 4% (32 cases, and 1 with no value); Young's modulus 14% low and 20% (32 cases); index 7% high and 11% (18 cases); dielectric constant κ 4% high and 24% (8 cases, and 2 with no value); Tauc gap 22% low and 29% (27 cases). Over amorphous materials of all sorts, they were 1% high and 2% for 50 bond lengths, and 1% high and 13% for 53 coordination numbers. Between like materials the Tauc gap did no better than predicting no change. There were too few cases to judge dielectric constant κ. No formation energy or thermal conductivity was compared.", "properties": {"density": {"bar": "met", "least_change_taken_as_resolved": "10%"}, "Young's modulus": {"bar": "missed, with an error in a change of 20%, against a bar of 13% and 44% for predicting no change", "least_change_taken_as_resolved": "22%"}, "refractive index": {"bar": "missed, with an error in a change of 11%, against a bar of 3.5% and 22% for predicting no change", "least_change_taken_as_resolved": "13%"}, "mean bond length": {"bar": "missed, with an error in a change of 2.7% among films, against a bar of 2% and 22% for predicting no change", "least_change_taken_as_resolved": "4%"}, "mean coordination number": {"bar": "missed, with an error in a change of 13% (15% among films), against a bar of 10% and 69% for predicting no change", "least_change_taken_as_resolved": "17%"}}, "failed": {"Tauc gap, between like materials": "an error in a change of 29%, against a bar of 9% and 24% for predicting no change"}}, "remarks": ["Tauc's line is fitted to the cells' mean r²SCAN spectrum of independent electrons, raised by that much, where α is 100,000 to 400,000 cm⁻¹."], "density_g_per_cm3": {"mean": 5.047, "standard_error": 0.016, "cells": 6}, "youngs_modulus_gpa": {"mean": 28.209, "standard_error": 0.975, "cells": 6}, "refractive_index": {"mean": 3.205, "standard_error": 0.048, "cells": 4}, "static_dielectric_constant": {"mean": 16.936, "standard_error": 1.082, "cells": 3}, "tauc_gap_ev": {"mean": 1.084, "standard_error": 0.035, "cells": 4}, "mean_coordination": {"mean": 3.133, "standard_error": 0.024, "cells": 6}, "mean_bond_length_angstrom": {"mean": 2.565, "standard_error": 0.004, "cells": 6}, "formation_energy_ev_per_atom": {"mean": -0.248, "standard_error": 0.006, "cells": 6}, "reuss_lower_bound_on_youngs_modulus_gpa": 26.406, "neighbours": {"As": {"As": {"number": 1.79, "median_distance_angstrom": 2.497}, "Ge": {"number": 0.407, "median_distance_angstrom": 2.482}, "In": {"number": 0.167, "median_distance_angstrom": 2.665}, "Se": {"number": 0.698, "median_distance_angstrom": 2.427}}, "Ge": {"As": {"number": 1.1, "median_distance_angstrom": 2.482}, "Ge": {"number": 0.033, "median_distance_angstrom": 2.59}, "In": {"number": 0.033, "median_distance_angstrom": 2.793}, "Se": {"number": 2.583, "median_distance_angstrom": 2.409}}, "In": {"As": {"number": 0.25, "median_distance_angstrom": 2.665}, "Se": {"number": 3.981, "median_distance_angstrom": 2.687}}, "Se": {"As": {"number": 0.419, "median_distance_angstrom": 2.427}, "Ge": {"number": 0.574, "median_distance_angstrom": 2.409}, "In": {"number": 1.593, "median_distance_angstrom": 2.687}}}, "spectrum": {"note": "Near and below the gap it includes the defect states that so fast a quench leaves.", "photon_energy_ev": [0.1, 0.6, 1.1, 1.6, 2.1, 2.6, 3.1, 3.6, 4.1], "epsilon_2": [0.0, 3.863, 1.358, 2.788, 4.902, 7.013, 8.835, 10.257, 10.944]}, "notes_on_the_results": {"remarks": ["Cell 3 gave no response to a field. Its gap in r²SCAN is under 0.25 eV, which is too narrow for a finite field.", "HSE06's highest filled and lowest empty levels at Γ, which may be a defect's, lie 0.93, 1.27, 0.51, 0.90 eV apart in the cells. It puts the six levels on each side of the gap 0.39 eV further apart, on average, than r²SCAN does.", "The cells' own indices are 3.155, 3.207, 3.334, 3.118, and those cells' mean density is 5.053 g/cm³."]}, "run_times": ["melt and quench on a learned NEP in LAMMPS, and an anneal on PET-MAD-S 1.6, 6 runs (98 to 102 atoms): 1,529 to 1,783 s each on 4 vCPUs (AMD EPYC).", "r²SCAN+rVV10 relaxation in VASP, 6 runs (98 to 102 atoms): 498 to 1,572 s each on 16 vCPUs (AMD EPYC).", "r²SCAN response to a field in VASP, 3 runs (98 to 102 atoms): 1,123 to 2,366 s each on 16 vCPUs (AMD EPYC, Intel Xeon).", "r²SCAN+rVV10 force constants in VASP, 3 runs (98 to 102 atoms): 425 to 597 s each on 16 vCPUs (AMD EPYC, Intel Xeon).", "r²SCAN+rVV10 elastic constants in VASP, 6 runs (98 to 102 atoms): 703 to 1,461 s each on 16 vCPUs (AMD EPYC, Intel Xeon).", "HSE06 levels in VASP, 4 runs (98 to 102 atoms): 175 to 240 s each on 16 vCPUs (AMD EPYC).", "r²SCAN optical spectrum in VASP, 4 runs (98 to 102 atoms): 309 to 824 s each on 16 vCPUs (AMD EPYC, Intel Xeon).", "r²SCAN response to a field in VASP, with no result: 129 s on 16 vCPUs (AMD EPYC)."]}